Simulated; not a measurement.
{"formula": "CdIn2GeN4", "space_group": "I-42m", "property": "spin–orbit splittings at the band edges", "method": {"name": "r²SCAN with spin–orbit coupling", "program": "dft", "known_error": "In our tests on 11 semiconductors with no atom heavier than tellurium, r²SCAN's split-off energies were typically 5% under the measured ones (in Carrier and Wei, arXiv:cond-mat/0403409), while its gaps are usually too narrow, and its spin splittings have had only one test against measurement (Sakano et al., arXiv:1205.3005)."}, "notes": ["The bands, and so the gap, were made self-consistent with spin–orbit coupling, with no atom moved."], "caution": "Some of these results are doubtful; see the notes after them.", "values": {"r²SCAN_gap_without_the_coupling_eV": 0.45, "r²SCAN_gap_with_the_coupling_eV": 0.45, "valence_top_at": "Γ", "conduction_bottom_at": "Γ", "valence_spin_splitting_meV": 0, "valence_spin_splitting_coefficient_α_eV_Å": 0.07, "conduction_spin_splitting_meV": 0, "conduction_spin_splitting_coefficient_α_eV_Å": "under 0.05"}, "structure": {"cell": {"a": 4.97, "c": 9.271}, "sites": [["Cd", "2a", 0, 0, 0], ["In", "4d", 0, 0.5, 0.25], ["Ge", "2b", 0, 0, 0.5], ["N", "8i", 0.2158, 0.2158, 0.3821]], "relaxed_in": "r²SCAN", "starting_structure": "a calculated one from the Alexandria database"}, "ground_state": {"method": "r²SCAN", "program": "dft", "energy_above_hull_meV_per_atom": 13, "magnetic_order": "none"}, "notes_on_the_results": {"notes": ["r²SCAN's gap with the coupling, 0.45 eV, is well under HSE06's with spin–orbit coupling, 1.15, which can make the spin splittings many times too large.", "Without the coupling, the valence edge at Γ has three levels within 167 meV. With it, the second pair of levels there lies 166 meV lower than the first, and the third 171 meV lower. The closest fit to one threefold level has a split-off energy of 7.9 meV. That doesn't count as a value, since unrelated levels can fit so small an energy by chance.", "Without the coupling, the conduction edge isn't a threefold level that lies clear of the other bands, so it gets no split-off energy.", "Spins at the valence edge: the band's two branches lie within 1 meV of each other. Near Γ they part by 2αk, with a linear coefficient α of 0.07 eV Å across [0 0 1] and next to nothing along it. The spins turn the opposite way to k as k goes round the point, in Dresselhaus's pattern. Their component along any one axis makes up at most 50% of their squared length, with each direction of k weighted by its splitting squared. By the same measure, Rashba's pattern makes up 0%.", "Spins at the conduction edge: the band's two branches lie within 1 meV of each other. Near Γ they have no splitting that is linear in k, or one with a coefficient under 0.05 eV Å.", "The remaining notes are on the crystal's structure and ground state.", "In r²SCAN, a gap as narrow as this crystal's is often half the real one, or less."]}, "run_times": {"this_property": ["r²SCAN+SOC single point with band energies (8 atoms, 128 k-points, with a search for the band edges over many further k-points): 11 s on 16 vCPUs (AMD EPYC)."]}}